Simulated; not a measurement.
{"formula": "Rb2K2OI2", "space_group": "I4/mmm", "property": "point defect", "of": {"defect": "I vacancy"}, "method": {"name": "DD-RSH-CAM supercell at one k-point, with the atoms held where r²SCAN+rVV10 left them after a search in PBEsol, and corrected for its size", "program": "VASP 6.6.1, with our DFT code for the band gap and the permittivities, and pydefect 0.10.1 for the correction", "known_error": "Seven anion vacancies' levels were 0.2 eV from measured ones on average."}, "notes": ["Charges from +1 to −1 were calculated, in a supercell of 56 atoms whose images lie 10.6 Å apart. There, at one mean-value k-point, away from Γ, VASP relaxed six defect structures with PBEsol, and then, with r²SCAN+rVV10, the best at each charge that the defect held. A relaxation stops, often at its first step in the second functional, once it is predicted to gain under 4 meV more in the first or 8 meV in the second, and that gain is counted. One that runs out of steps may have up to 50 meV left. The size correction (after Kumagai and Oba) uses a static permittivity of 5.6 to 6.0 by axis.", "VASP then ran DD-RSH-CAM on three of the defect's structures and on the perfect cell, with the atoms held. Those are the states that were stable in r²SCAN or might become so, and the hybrid hasn't tested any other charge. The valence-band top is the perfect cell's highest level, moved by r²SCAN's step from its k-point to the true top, and the gap of 4.4 eV is DD-RSH-CAM's by our DFT code. These values leave out spin–orbit coupling, which hardly changes the ground state's gap. DD-RSH-CAM's share of exact exchange falls from 100% at short range to 35% at long range, which is the inverse of the crystal's electronic permittivity, and is half way between at 0.4 Å.", "In our tests on nine oxides of Zn, Cd or main-group metals, DD-RSH-CAM's gap was always wider than the measured one, by 0.7 eV on average. So this gap may be too wide, and levels may lie nearer one edge or both than is given.", "The remaining notes are on the crystal's structure and ground state.", "The gap in r²SCAN+rVV10 is typically 20 to 30% too narrow, by our tests."], "structure": {"cell": {"a": 5.289, "c": 17.948}, "sites": [["Rb", "4e", 0, 0, 0.1495], ["K", "4c", 0, 0.5, 0], ["O", "2a", 0, 0, 0], ["I", "4e", 0, 0, 0.3583]], "relaxed_in": "r²SCAN+rVV10", "starting_structure": "a calculated one, made by putting other elements into a structure from the Materials Project or the Crystallography Open Database and relaxing it with the learned potential PET-OMat"}, "values": {"host_band_gap_eV": 4.42, "stable_charges": [1, 0, -1], "transition_levels": [{"charges": "+1/0", "above_valence_band_eV": 2.52, "below_conduction_band_eV": 1.9}, {"charges": "0/-1", "above_valence_band_eV": 3.74, "below_conduction_band_eV": 0.69}]}, "ground_state": {"method": "r²SCAN+rVV10", "program": "our DFT code", "energy_above_hull_meV_per_atom": 0, "magnetic_order": "none"}, "notes_on_the_results": {"notes": ["As the Fermi level rises through the gap, the defect's charge goes from +1 to 0, then −1. (+1/0) lies 2.52 eV above the valence-band top and 1.90 eV below the conduction-band bottom. (0/−1) lies 3.74 eV above the valence-band top and 0.69 eV below the conduction-band bottom.", "Counting from the valence-band top, the study from r²SCAN+rVV10's energies, in HSE06's gap of 2.4 eV, has (+1/0) at 1.09 eV; (0/−1) at 2.35 eV. That puts (+1/0) 1.35 eV and (0/−1) 0.09 eV below HSE06's conduction-band bottom.", "At a charge of +1, its 4 nearest K (at first 3.67 Å away) move about 0.15 Å outwards, and its 5 nearest Rb (at first 3.74 Å away) move about 0.1 Å outwards. At a charge of 0, with one unpaired electron, its 4 nearest K (at first 3.67 Å away) move by under 0.05 Å on average, and its 5 nearest Rb (at first 3.74 Å away) move about 0.05 Å inwards. At a charge of −1, its 4 nearest K (at first 3.67 Å away) move about 0.05 Å inwards, and its 5 nearest Rb (at first 3.74 Å away) move about 0.1 Å inwards."]}, "run_times": {"this_property": ["Our DFT code, r²SCAN DFPT permittivity and Born charges with their ground state (7 atoms, 75 k-points, further k-points of its own for the field's response): 47 s on 4 vCPUs (Intel Xeon).", "Our DFT code, RPA@r²SCAN dielectric matrix at one q-point with its ground state (7 atoms, 9 k-points, 1,047 empty bands, 150 eV screening cutoff): 27 s on 16 vCPUs (Intel Xeon).", "Our DFT code, DD-RSH-CAM single point (7 atoms, 75 k-points): 40 s on 16 vCPUs (Intel Xeon).", "Our DFT code, r²SCAN single point, 2 runs (7 atoms): 6 s (147 k-points) and 7 s (36 k-points) on 4 vCPUs.", "Our DFT code, r²SCAN single point with band energies, 3 runs (7 atoms): from 5 s (36 k-points, bands at 4 k-points) to 11 s (72 k-points, bands at 4 k-points) on 4 vCPUs, summing to 27 s.", "Our DFT code, HSE06 single point (7 atoms, 75 k-points): 34 s on 16 vCPUs (Intel Xeon).", "Our DFT code, r²SCAN DFPT Γ-point phonons, permittivity and Born charges with their ground state (7 atoms, 75 k-points, further k-points of its own for the field's response): 29 s on 16 vCPUs (Intel Xeon).", "pydefect, finite-size charge corrections, 7 runs: 2 to 4 s each on 4 vCPUs, summing to 18 s.", "Its runs, timed or not, include those on the perfect crystal, and the semilocal search for the defect's structures."]}}